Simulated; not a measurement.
{"formula": "Mo6GaGe", "space_group": "Pm-3", "property": "plasma frequency and Fermi velocity", "method": {"name": "r²SCAN", "program": "The DFT code and BoltzTraP2 26.3.1", "known_error": "In our tests on 28 metals, its plasma frequencies missed the measured ones by 13% in the median and were mostly too high, most of all in the magnets Fe and FeSn, at 1.7 and 2.6 times the measured."}, "notes": ["BoltzTraP2 interpolated the bands from 680 irreducible k-points. The sums over the Fermi surface are at 300 K, without spin–orbit coupling. The plasma frequency is Drude's, unscreened. All electrons are taken to have one mean free path λ, which isn't calculated. Correlations that make electrons heavier are left out."], "values": {"plasma_frequency_eV": 5.14, "rms_fermi_velocity_1e5_m_per_s": 5.46, "resistivity_times_mean_free_path_1e-16_ohm_m2": 10.6}, "structure": {"cell": {"a": 4.937}, "sites": [["Mo", "6f", 0.2502, 0, 0.5], ["Ga", "1a", 0, 0, 0], ["Ge", "1b", 0.5, 0.5, 0.5]], "relaxed_in": "r²SCAN", "starting_structure": "a calculated one from the Open Quantum Materials Database"}, "ground_state": {"method": "r²SCAN", "program": "dft", "energy_above_hull_meV_per_atom": 0, "magnetic_order": "none"}, "notes_on_the_results": {"notes": ["On their own k-mesh, these sums have 0.51 states per eV and atom at the Fermi level."]}, "run_times": {"this_property": ["r²SCAN single point with band energies, 2 runs (8 atoms, 432 k-points): 10 s (bands at 48 k-points) and 15 s (bands at 119 k-points) on 4 vCPUs (AMD EPYC).", "r²SCAN single point with band energies, 5 runs (8 atoms, 432 k-points): from 8 s (bands at 320 k-points) to 12 s (bands at 680 k-points) on 16 vCPUs (AMD EPYC), summing to 51 s.", "BoltzTraP2, band interpolation and Boltzmann transport, 4 runs (8 atoms, 6 bands): from 4 s (48 irreducible k-points) to 9 s (680 irreducible k-points) on 4 vCPUs (Intel Xeon), summing to 26 s.", "Together these used 17 vCPU-minutes."]}}